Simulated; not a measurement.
{"formula": "SrCo2As2", "space_group": "I4/mmm", "property": "plasma frequency and Fermi velocity", "method": {"name": "r²SCAN", "program": "The DFT code and BoltzTraP2 26.3.1", "known_error": "In our tests on 28 metals, its plasma frequencies missed the measured ones by 13% in the median and were mostly too high, most of all in the magnets Fe and FeSn, at 1.7 and 2.6 times the measured."}, "notes": ["BoltzTraP2 interpolated the bands from 207 irreducible k-points. The sums over the Fermi surface are at 300 K, without spin–orbit coupling, averaged over magnetic domains. The plasma frequency is Drude's, unscreened. All electrons are taken to have one mean free path λ, which isn't calculated. Correlations that make electrons heavier are left out.", "These are the figures of the magnetic order that is given, and can change much with that order.", "The remaining notes are on the crystal's structure and ground state.", "r²SCAN can give a metal moments that are too large, or that the real one lacks, and can choose the wrong order."], "caution": "The crystal's structure or ground state is in some doubt; see the notes after the results.", "values": {"plasma_frequency_eV": 3.24, "rms_fermi_velocity_1e5_m_per_s": 3.82, "resistivity_times_mean_free_path_1e-16_ohm_m2": 19.0, "lowest_plasma_frequency_eV": 2.86, "highest_plasma_frequency_eV": 3.42, "resistivity_times_mean_free_path_along_best_axis_1e-16_ohm_m2": 17.2, "resistivity_times_mean_free_path_along_worst_axis_1e-16_ohm_m2": 23.9}, "structure": {"cell": {"a": 3.934, "c": 11.778}, "sites": [["Sr", "2a", 0, 0, 0], ["Co", "4d", 0, 0.5, 0.25], ["As", "4e", 0, 0, 0.3543]], "relaxed_in": "r²SCAN", "starting_structure": "a calculated one from the Materials Project"}, "ground_state": {"method": "r²SCAN", "program": "dft", "energy_above_hull_meV_per_atom": 0, "magnetic_order": "antiferromagnetic"}, "notes_on_the_results": {"notes": ["The plasma frequency is 3.42 eV in the ab plane and 2.86 along c, with a root mean square of 3.24.", "The resistivity times λ is 17.2 × 10⁻¹⁶ Ω m² in the ab plane and 23.9 along c, with a harmonic mean of 19.0.", "The remaining notes are on the crystal's structure and ground state.", "In its magnetic order, a distortion strains the crystal by up to 1.5%, which is averaged out in the structure that is given."]}, "run_times": {"this_property": ["r²SCAN single point with band energies, 3 runs (10 atoms, 600 k-points, spin-polarised): from 42 s (bands at 207 k-points) to 2.0 min (bands at 320 k-points) on 16 vCPUs, summing to 3.8 min.", "BoltzTraP2, band interpolation and Boltzmann transport, 2 runs (10 atoms, 12 bands): 4 s (83 irreducible k-points) and 5 s (207 irreducible k-points) on 4 vCPUs (AMD EPYC).", "Together these used 61 vCPU-minutes."]}}